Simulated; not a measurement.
{"formula": "V2Mn", "space_group": "I4/mmm", "property": "magnetocrystalline anisotropy and orbital moments", "method": {"name": "r²SCAN with spin–orbit coupling, in the projected form, by second variation, summed by tetrahedra", "program": "dft", "known_error": "On 20 ferromagnetic metals in our tests, given their measured structures and orders, it had the measured easy direction for 16 and the anisotropy constant within a factor of two for 10, but another order can reverse its sign. r²SCAN has no unique form for spins that can tilt. On 60 random magnets with small cells, in the DFT code but with smearing, older PAW data and coarser k-meshes, the spin–orbit part in its multicollinear form, which we trust less, differed from the projected form's by a median of 21%, and had the other sign for 6. In the projected form, second variation came within 10% of self-consistent runs for 56 of the 58 of those that had both."}, "notes": ["In the calculated order, spins are opposed in all of the Mn–V pairs at 2.50 Å and in all of the V–V pairs at 2.58 Å. The real crystal's pattern can be another.", "The anisotropy is for 0 K, and includes the dipolar energy. We haven't tested the orbital moments against measurements.", "The remaining notes are on the crystal's structure and ground state.", "r²SCAN can give a metal moments that are too large, or that the real one lacks, and can choose the wrong order."], "caution": "The crystal's structure or ground state is in some doubt; see the notes after the results.", "values": {"anisotropy_constant_MJ_per_m3": -0.0008, "anisotropy_energy_meV_per_magnetic_atom": -0.0001, "easy_plane_at_right_angles_to": "c", "direction_is_clear_of_the_k_point_error": false, "orbital_moments_μB": {"spins along c": {"V": -0.012, "Mn": 0.007}, "spins along a": {"V": -0.013, "Mn": 0.007}}}, "structure": {"cell": {"a": 2.896, "c": 8.851}, "sites": [["V", "4e", 0, 0, 0.3388], ["Mn", "2a", 0, 0, 0]], "relaxed_in": "r²SCAN", "starting_structure": "a calculated one from the Open Quantum Materials Database"}, "ground_state": {"method": "r²SCAN", "program": "dft", "energy_above_hull_meV_per_atom": null, "magnetic_order": "antiferromagnetic", "kind_of_order_is_decided_in_this_method": false}, "notes_on_the_results": {"notes": ["Spin–orbit coupling is added to the collinear state by second variation. In r²SCAN the spin moments within atomic spheres are V ±0.77, Mn ±1.23 μB. The magnetic atoms are taken to be those of V and Mn.", "The spins come out lying in the plane at right angles to c. Along c they cost 0.0001 meV per magnetic atom more, so K = −0.0008 MJ/m³, to within about 0.0045 from the k-points and how they are summed. K is too near its error, so which direction is easier isn't settled.", "In meV per magnetic atom, the energy along a less that along c is made of +0.0010 from spin–orbit coupling in second variation with smearing, +0.0000 from removing the smearing and −0.0011 from the dipolar fields between the atoms (without a sample's shape). Half the change in each element's spin–orbit energy is V −0.0009, Mn +0.0019. That splits what two elements cause together equally between them, and would add up to the first part if second order were exact.", "Orbital moments are means over a site's atoms, projected on orthogonalised (Löwdin) atomic orbitals, in second variation, and positive where parallel to the atom's spin.", "The dipolar part is summed over the spin density of the run without spin–orbit coupling. It leaves out each atom's field on itself, taking an atom to be all the points that lie nearest to it.", "In its projected form, r²SCAN sees the spin density only along the direction that is being tested, so a tilt of the spins away from that direction has no exchange field.", "The finest k-mesh has 3,888 points. The directions' energies are summed on it by tetrahedra, which have no smearing but converge more slowly with the k-mesh. The density, the spin and orbital moments and the elements' shares have a Gaussian smearing of 0.1 eV. The PAW data and the cutoff, of 528 eV, are the defaults of the DFT code.", "The remaining notes are on the crystal's structure and ground state.", "The magnetic order is undecided, since the lowest states are too close to rank with confidence.", "The energy above the hull isn't given."]}, "run_times": {"this_property": ["r²SCAN single point (6 atoms, 486 k-points, spin-polarised): 9 s on 4 vCPUs (Intel Xeon).", "NumPy and SciPy, dipolar sum over the spin density: 2 s on 4 vCPUs (Intel Xeon).", "r²SCAN single point with force-theorem magnetic anisotropy, continued from the converged state (6 atoms, 486 k-points, 3,888-point k-mesh for the non-self-consistent bands, spin-polarised): 1.7 min on 4 vCPUs (Intel Xeon).", "Together these used 7.5 vCPU-minutes."]}}